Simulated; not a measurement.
{"series": "Ions by the loss of Br from MH2Br, in the gas", "what_changes": "the central atom, M", "about": "These values are gathered from the members' own records, and the series may have further members that aren't given here. A pair of members is compared in the methods that have both. The methods disagree on it if two put it in opposite orders, each by more than any stated margin, and it's otherwise too close to tell if one is within that margin. Signs are counted likewise. A percentage is null where the mean size is within the margin. Agreement between methods doesn't show that they're right.", "quantities": [{"quantity": "the threshold at 0 K of dissociative attachment, with the electron on what is lost, in eV", "methods_and_checks": ["A threshold is the least energy that an electron has to bring for the parts at rest, with no barrier or resonance calculated, and a negative one means that the step gives out energy. Single points in PySCF, in a triple-zeta basis with diffuse functions (quadruple zeta for CCSD(T)), on ωB97X-D3(BJ) structures, with a shared spin–orbit shift and, unless the value is vertical, zero-point energy. A member may never have been made. Each ion has the lowest form that any start reached. Other isomers weren't searched for, and may lie lower. Thresholds of attachment aren't checked against measurements."], "members": [{"member": "e⁻ + BH2Br → BH2 + Br⁻", "ωB97M-V": 1.31, "PBE0-D3(BJ)": 1.28, "r²SCAN-D4": 1.17, "B2GP-PLYP-D3(BJ)": 1.23, "CCSD(T)": 1.26}, {"member": "e⁻ + AlH2Br → AlH2 + Br⁻", "ωB97M-V": 1.2, "PBE0-D3(BJ)": 1.07, "r²SCAN-D4": 1.05, "B2GP-PLYP-D3(BJ)": 1.16, "CCSD(T)": 1.16}, {"member": "e⁻ + GaH2Br → GaH2 + Br⁻", "ωB97M-V": 0.66, "PBE0-D3(BJ)": 0.69, "r²SCAN-D4": 0.65, "B2GP-PLYP-D3(BJ)": 0.74, "CCSD(T)": 0.7}, {"member": "e⁻ + InH2Br → InH2 + Br⁻", "ωB97M-V": 0.39, "PBE0-D3(BJ)": 0.39, "r²SCAN-D4": 0.35, "B2GP-PLYP-D3(BJ)": 0.45, "CCSD(T)": 0.4}, {"member": "e⁻ + CH2Br → CH2 + Br⁻", "ωB97M-V": 0.12, "PBE0-D3(BJ)": 0.2, "r²SCAN-D4": 0.07, "B2GP-PLYP-D3(BJ)": 0.09, "CCSD(T)": 0.08}, {"member": "e⁻ + SiH2Br → SiH2 + Br⁻", "ωB97M-V": -0.39, "PBE0-D3(BJ)": -0.03, "r²SCAN-D4": 0.07, "B2GP-PLYP-D3(BJ)": -0.18, "CCSD(T)": -0.33}, {"member": "e⁻ + GeH2Br → GeH2 + Br⁻", "ωB97M-V": -0.9, "PBE0-D3(BJ)": -0.66, "r²SCAN-D4": -0.59, "B2GP-PLYP-D3(BJ)": -0.75, "CCSD(T)": -0.87}, {"member": "e⁻ + SnH2Br → SnH2 + Br⁻", "ωB97M-V": -0.98, "PBE0-D3(BJ)": -0.83, "r²SCAN-D4": -0.77, "B2GP-PLYP-D3(BJ)": -0.93, "CCSD(T)": -1.02}, {"member": "e⁻ + NH2Br → NH2 + Br⁻", "ωB97M-V": -1.13, "PBE0-D3(BJ)": -1.13, "r²SCAN-D4": -1.27, "B2GP-PLYP-D3(BJ)": -1.2, "CCSD(T)": -1.15}, {"member": "e⁻ + PH2Br → PH2 + Br⁻", "ωB97M-V": -0.52, "PBE0-D3(BJ)": -0.52, "r²SCAN-D4": -0.63, "B2GP-PLYP-D3(BJ)": -0.59, "CCSD(T)": -0.61}, {"member": "e⁻ + AsH2Br → AsH2 + Br⁻", "ωB97M-V": -0.71, "PBE0-D3(BJ)": -0.62, "r²SCAN-D4": -0.7, "B2GP-PLYP-D3(BJ)": -0.67, "CCSD(T)": -0.73}, {"member": "e⁻ + SbH2Br → SbH2 + Br⁻", "ωB97M-V": -0.64, "PBE0-D3(BJ)": -0.55, "r²SCAN-D4": -0.62, "B2GP-PLYP-D3(BJ)": -0.57, "CCSD(T)": -0.63}], "agreement": {"margin": 0.05, "all methods": {"on_each_member's_sign": {"agree": 11, "disagree": 1}, "on_each_pair's_order": {"agree": 61, "disagree": 1, "too_close_to_tell": 4}}, "PBE0-D3(BJ) against ωB97M-V": {"on_each_member's_sign": {"agree": 11, "disagree": 0, "too_close_to_tell": 1}, "on_each_pair's_order": {"agree": 64, "disagree": 0, "too_close_to_tell": 2}, "mean_difference": 0.0733, "mean_absolute_difference_as_percent_of_the_mean_size": 13.4, "mean_absolute_difference_in_changes_between_members_as_percent_of_their_mean_size": 14.8}, "r²SCAN-D4 against ωB97M-V": {"on_each_member's_sign": {"agree": 11, "disagree": 1}, "on_each_pair's_order": {"agree": 61, "disagree": 1, "too_close_to_tell": 4}, "mean_difference": 0.0308, "mean_absolute_difference_as_percent_of_the_mean_size": 18.4, "mean_absolute_difference_in_changes_between_members_as_percent_of_their_mean_size": 21.6}, "B2GP-PLYP-D3(BJ) against ωB97M-V": {"on_each_member's_sign": {"agree": 12, "disagree": 0}, "on_each_pair's_order": {"agree": 65, "disagree": 0, "too_close_to_tell": 1}, "mean_difference": 0.0308, "mean_absolute_difference_as_percent_of_the_mean_size": 10.6, "mean_absolute_difference_in_changes_between_members_as_percent_of_their_mean_size": 10.8}, "CCSD(T) against ωB97M-V": {"on_each_member's_sign": {"agree": 12, "disagree": 0}, "on_each_pair's_order": {"agree": 65, "disagree": 0, "too_close_to_tell": 1}, "mean_difference": -0.0125, "mean_absolute_difference_as_percent_of_the_mean_size": 5.0, "mean_absolute_difference_in_changes_between_members_as_percent_of_their_mean_size": 5.1}}}, {"quantity": "the threshold at 0 K of dissociative ionisation, in eV", "methods_and_checks": ["A threshold is the least energy that an electron has to bring for the parts at rest, with no barrier or resonance calculated, and a negative one means that the step gives out energy. Single points in PySCF, in a triple-zeta basis with diffuse functions (quadruple zeta for CCSD(T)), on ωB97X-D3(BJ) structures, with a shared spin–orbit shift and, unless the value is vertical, zero-point energy. A member may never have been made. Each ion has the lowest form that any start reached. Other isomers weren't searched for, and may lie lower. The check that follows covers only the members that are marked as within it. On 16 measured thresholds of dissociative ionisation (of halomethanes, three hydrides and three carbonyls), ωB97M-V is off by a mean of 0.25 eV (2.1%), which passes the limit of 3% that was set beforehand, as do its trends."], "members": [{"member": "e⁻ + BH2Br → BH2⁺ + Br + 2 e⁻", "ωB97M-V": 12.7, "PBE0-D3(BJ)": 12.97, "r²SCAN-D4": 13.04, "B2GP-PLYP-D3(BJ)": 12.67, "CCSD(T)": 12.73}, {"member": "e⁻ + AlH2Br → AlH2⁺ + Br + 2 e⁻", "ωB97M-V": 11.4, "PBE0-D3(BJ)": 11.55, "r²SCAN-D4": 11.67, "B2GP-PLYP-D3(BJ)": 11.45, "CCSD(T)": 11.52}, {"member": "e⁻ + GaH2Br → GaH2⁺ + Br + 2 e⁻", "ωB97M-V": 10.85, "PBE0-D3(BJ)": 10.99, "r²SCAN-D4": 11.14, "B2GP-PLYP-D3(BJ)": 10.93, "CCSD(T)": 10.96}, {"member": "e⁻ + InH2Br → InH2⁺ + Br + 2 e⁻", "ωB97M-V": 10.28, "PBE0-D3(BJ)": 10.36, "r²SCAN-D4": 10.47, "B2GP-PLYP-D3(BJ)": 10.33, "CCSD(T)": 10.34}, {"member": "e⁻ + CH2Br → CH2⁺ + Br + 2 e⁻", "ωB97M-V": 13.63, "PBE0-D3(BJ)": 13.94, "r²SCAN-D4": 14.0, "B2GP-PLYP-D3(BJ)": 13.58, "CCSD(T)": 13.68}, {"member": "e⁻ + SiH2Br → SiH2⁺ + Br + 2 e⁻", "ωB97M-V": 11.89, "PBE0-D3(BJ)": 12.16, "r²SCAN-D4": 12.27, "B2GP-PLYP-D3(BJ)": 11.95, "CCSD(T)": 12.03}, {"member": "e⁻ + GeH2Br → GeH2⁺ (as loosely held pieces) + Br + 2 e⁻", "note": "GeH2⁺ has 2 stretched or broken Ge–H bonds (2.19 Å) and 1 new H–H contact at a bonding distance (0.77 Å). Without the long bonds, its pieces are Ge (Hirshfeld charge +0.82) and H2 (Hirshfeld charge +0.18). So this value isn't comparable with an intact ion's.", "ωB97M-V": 11.07, "PBE0-D3(BJ)": 11.41, "r²SCAN-D4": 11.64, "B2GP-PLYP-D3(BJ)": 11.23, "CCSD(T)": 11.27}, {"member": "e⁻ + SnH2Br → SnH2⁺ (as loosely held pieces) + Br + 2 e⁻", "note": "SnH2⁺ has 2 stretched or broken Sn–H bonds (2.47 Å) and 1 new H–H contact at a bonding distance (0.76 Å). Without the long bonds, its pieces are Sn (Hirshfeld charge +0.86) and H2 (Hirshfeld charge +0.14). So this value isn't comparable with an intact ion's.", "ωB97M-V": 9.97, "PBE0-D3(BJ)": 10.18, "r²SCAN-D4": 10.37, "B2GP-PLYP-D3(BJ)": 9.93, "CCSD(T)": 9.99}, {"member": "e⁻ + NH2Br → NH2⁺ + Br + 2 e⁻", "ωB97M-V": 13.21, "PBE0-D3(BJ)": 13.23, "r²SCAN-D4": 13.14, "B2GP-PLYP-D3(BJ)": 13.11, "CCSD(T)": 13.23}, {"member": "e⁻ + PH2Br → PH2⁺ + Br + 2 e⁻", "ωB97M-V": 12.39, "PBE0-D3(BJ)": 12.73, "r²SCAN-D4": 12.85, "B2GP-PLYP-D3(BJ)": 12.44, "CCSD(T)": 12.44}, {"member": "e⁻ + AsH2Br → AsH2⁺ + Br + 2 e⁻", "ωB97M-V": 11.83, "PBE0-D3(BJ)": 12.13, "r²SCAN-D4": 12.29, "B2GP-PLYP-D3(BJ)": 11.91, "CCSD(T)": 11.88}, {"member": "e⁻ + SbH2Br → SbH2⁺ + Br + 2 e⁻", "ωB97M-V": 11.23, "PBE0-D3(BJ)": 11.45, "r²SCAN-D4": 11.58, "B2GP-PLYP-D3(BJ)": 11.28, "CCSD(T)": 11.23}], "agreement": {"margin": 0.05, "all methods": {"on_each_member's_sign": {"agree": 12, "disagree": 0}, "on_each_pair's_order": {"agree": 63, "disagree": 1, "too_close_to_tell": 2}}, "PBE0-D3(BJ) against ωB97M-V": {"on_each_member's_sign": {"agree": 12, "disagree": 0}, "on_each_pair's_order": {"agree": 64, "disagree": 0, "too_close_to_tell": 2}, "mean_difference": 0.221, "mean_absolute_difference_as_percent_of_the_mean_size": 1.9, "mean_absolute_difference_in_changes_between_members_as_percent_of_their_mean_size": 9.1}, "r²SCAN-D4 against ωB97M-V": {"on_each_member's_sign": {"agree": 12, "disagree": 0}, "on_each_pair's_order": {"agree": 63, "disagree": 1, "too_close_to_tell": 2}, "mean_difference": 0.334, "mean_absolute_difference_as_percent_of_the_mean_size": 3.0, "mean_absolute_difference_in_changes_between_members_as_percent_of_their_mean_size": 13.0}, "B2GP-PLYP-D3(BJ) against ωB97M-V": {"on_each_member's_sign": {"agree": 12, "disagree": 0}, "on_each_pair's_order": {"agree": 64, "disagree": 0, "too_close_to_tell": 2}, "mean_difference": 0.03, "mean_absolute_difference_as_percent_of_the_mean_size": 0.6, "mean_absolute_difference_in_changes_between_members_as_percent_of_their_mean_size": 6.0}, "CCSD(T) against ωB97M-V": {"on_each_member's_sign": {"agree": 12, "disagree": 0}, "on_each_pair's_order": {"agree": 65, "disagree": 0, "too_close_to_tell": 1}, "mean_difference": 0.0708, "mean_absolute_difference_as_percent_of_the_mean_size": 0.6, "mean_absolute_difference_in_changes_between_members_as_percent_of_their_mean_size": 5.0}}}, {"quantity": "the threshold at 0 K of dissociative attachment, with the electron on what remains, in eV", "methods_and_checks": ["A threshold is the least energy that an electron has to bring for the parts at rest, with no barrier or resonance calculated, and a negative one means that the step gives out energy. Single points in PySCF, in a triple-zeta basis with diffuse functions (quadruple zeta for CCSD(T)), on ωB97X-D3(BJ) structures, with a shared spin–orbit shift and, unless the value is vertical, zero-point energy. A member may never have been made. Each ion has the lowest form that any start reached. Other isomers weren't searched for, and may lie lower. Thresholds of attachment aren't checked against measurements."], "members": [{"member": "e⁻ + BH2Br → BH2⁻ + Br", "note": "The singlet of BH2⁻ lies too close to its triplet to be sure of its spin.", "ωB97M-V": 4.27, "PBE0-D3(BJ)": 4.14, "r²SCAN-D4": 4.01, "B2GP-PLYP-D3(BJ)": 4.32, "CCSD(T)": 4.26}, {"member": "e⁻ + AlH2Br → AlH2⁻ + Br", "ωB97M-V": 3.32, "PBE0-D3(BJ)": 3.34, "r²SCAN-D4": 3.45, "B2GP-PLYP-D3(BJ)": 3.47, "CCSD(T)": 3.31}, {"member": "e⁻ + GaH2Br → GaH2⁻ + Br", "ωB97M-V": 2.71, "PBE0-D3(BJ)": 2.83, "r²SCAN-D4": 2.88, "B2GP-PLYP-D3(BJ)": 2.9, "CCSD(T)": 2.77}, {"member": "e⁻ + InH2Br → InH2⁻ + Br", "ωB97M-V": 2.26, "PBE0-D3(BJ)": 2.34, "r²SCAN-D4": 2.37, "B2GP-PLYP-D3(BJ)": 2.36, "CCSD(T)": 2.25}, {"member": "e⁻ + CH2Br → CH2⁻ + Br", "ωB97M-V": 2.7, "PBE0-D3(BJ)": 2.91, "r²SCAN-D4": 2.87, "B2GP-PLYP-D3(BJ)": 2.77, "CCSD(T)": 2.7}, {"member": "e⁻ + SiH2Br → SiH2⁻ + Br", "ωB97M-V": 1.86, "PBE0-D3(BJ)": 1.99, "r²SCAN-D4": 2.02, "B2GP-PLYP-D3(BJ)": 2.02, "CCSD(T)": 1.86}, {"member": "e⁻ + GeH2Br → GeH2⁻ + Br", "ωB97M-V": 1.32, "PBE0-D3(BJ)": 1.45, "r²SCAN-D4": 1.44, "B2GP-PLYP-D3(BJ)": 1.46, "CCSD(T)": 1.32}, {"member": "e⁻ + SnH2Br → SnH2⁻ + Br", "ωB97M-V": 1.11, "PBE0-D3(BJ)": 1.2, "r²SCAN-D4": 1.21, "B2GP-PLYP-D3(BJ)": 1.19, "CCSD(T)": 1.07}, {"member": "e⁻ + NH2Br → NH2⁻ + Br", "ωB97M-V": 1.43, "PBE0-D3(BJ)": 1.59, "r²SCAN-D4": 1.52, "B2GP-PLYP-D3(BJ)": 1.39, "CCSD(T)": 1.39}, {"member": "e⁻ + PH2Br → PH2⁻ + Br", "ωB97M-V": 1.48, "PBE0-D3(BJ)": 1.6, "r²SCAN-D4": 1.57, "B2GP-PLYP-D3(BJ)": 1.54, "CCSD(T)": 1.44}, {"member": "e⁻ + AsH2Br → AsH2⁻ + Br", "ωB97M-V": 1.33, "PBE0-D3(BJ)": 1.48, "r²SCAN-D4": 1.46, "B2GP-PLYP-D3(BJ)": 1.43, "CCSD(T)": 1.31}, {"member": "e⁻ + SbH2Br → SbH2⁻ + Br", "ωB97M-V": 1.28, "PBE0-D3(BJ)": 1.42, "r²SCAN-D4": 1.43, "B2GP-PLYP-D3(BJ)": 1.42, "CCSD(T)": 1.3}], "agreement": {"margin": 0.05, "all methods": {"on_each_member's_sign": {"agree": 12, "disagree": 0}, "on_each_pair's_order": {"agree": 58, "disagree": 2, "too_close_to_tell": 6}}, "PBE0-D3(BJ) against ωB97M-V": {"on_each_member's_sign": {"agree": 12, "disagree": 0}, "on_each_pair's_order": {"agree": 61, "disagree": 0, "too_close_to_tell": 5}, "mean_difference": 0.102, "mean_absolute_difference_as_percent_of_the_mean_size": 5.9, "mean_absolute_difference_in_changes_between_members_as_percent_of_their_mean_size": 8.0}, "r²SCAN-D4 against ωB97M-V": {"on_each_member's_sign": {"agree": 12, "disagree": 0}, "on_each_pair's_order": {"agree": 61, "disagree": 0, "too_close_to_tell": 5}, "mean_difference": 0.0967, "mean_absolute_difference_as_percent_of_the_mean_size": 6.7, "mean_absolute_difference_in_changes_between_members_as_percent_of_their_mean_size": 8.6}, "B2GP-PLYP-D3(BJ) against ωB97M-V": {"on_each_member's_sign": {"agree": 12, "disagree": 0}, "on_each_pair's_order": {"agree": 58, "disagree": 1, "too_close_to_tell": 7}, "mean_difference": 0.1, "mean_absolute_difference_as_percent_of_the_mean_size": 5.1, "mean_absolute_difference_in_changes_between_members_as_percent_of_their_mean_size": 6.4}, "CCSD(T) against ωB97M-V": {"on_each_member's_sign": {"agree": 12, "disagree": 0}, "on_each_pair's_order": {"agree": 61, "disagree": 0, "too_close_to_tell": 5}, "mean_difference": -0.0075, "mean_absolute_difference_as_percent_of_the_mean_size": 1.0, "mean_absolute_difference_in_changes_between_members_as_percent_of_their_mean_size": 2.8}}}]}